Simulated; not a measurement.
{"material": "amorphous SiO₂/largely crystalline HfO₂ with an oxide layer of 75% Rb and 25% Ga", "family": "dipole layers between amorphous silica and largely crystalline hafnia", "design": {"dopant": "Ga", "codopant": "Rb", "share": 75}, "added_cations_1e14_per_cm2": {"Ga": 1.81, "Rb": 5.44}, "method": "Learned potentials made this structure. NEP89 quenched the two films, and PET-MAD relaxed them, and then, with every mass set to 25 u, melted the middle of the stack at 5000 K, held it at 3200 K for 4.5 ps, cooled it to 1400 K in 9 ps and then to 100 K, and relaxed it. r²SCAN at 500 eV (PAW, Γ point, dipole correction) then relaxed it for up to 12 steps, towards 0.12 eV/Å. Atoms tagged 0 stayed where the potentials put them, and those tagged 2 moved as one body. The undoped stacks' and crystalline oxides' values were calculated beforehand in the DFT code, with the same PAW files. A threshold shift is the vacuum step of a blank, which is the same stack with a layer of HfO₂, less this stack's.", "check_against_measurements": "This method missed its check: for six elements, differences between mean shifts were 0.32 V off, where 0.25 was allowed and predicting no change gives 0.44. That supports a large change's direction, and not its size. The other quantities are unchecked. No measured shift was compared for Ga. No measured shift was compared for Rb.", "limits": "There is no silicon channel, gate metal or fixed charge, and the layer was put at the interface by hand. The potentials have no explicit long-range electrostatics. PET-MAD's energies favour large dipoles more than r²SCAN's do, so it probably exaggerates differences between layers. The slab's free faces can set its gap. The melt's height is fixed by an assumed volume for each oxide, which the added thickness mostly repeats.", "note": "This is one small glass. Its step scatters from glass to glass by 0.6 to 1.2 V, depending on the layer, so only the mean of many is a prediction. A state's shares are as the DFT code divides it among the atoms, and another division would give other shares.", "zero_of_the_shifts": "The blank only adds HfO₂ to HfO₂, which should shift nothing, yet its vacuum step lies 0.26 ± 0.05 V from that of the stack with no layer, for an unknown cause. So the zero of these shifts is unsure by about that much, and those from the blank were mostly more negative than the measured ones.", "threshold_shift_of_all_cells_V": {"mean": -1.394, "standard_error": 0.114, "cells": 125, "mean_from_the_stack_with_no_layer": -1.127}, "r2SCAN": {"vacuum_step_hafnia_less_silica_eV": 0.377, "slab_gap_eV": 3.185, "highest_filled_state_shares": {"O": 0.94, "Si": 0.04, "Hf": 0.0, "Rb": 0.02, "Ga": 0.0}, "lowest_empty_state_shares": {"O": 0.69, "Si": 0.26, "Hf": 0.0, "Rb": 0.04, "Ga": 0.0}, "threshold_shift_V": -1.838, "largest_force_left_eV_per_angstrom": 0.068, "dopants": {"Ga": {"effective_coordination_number": 4.43, "oxygen_bond_angstrom": 1.907, "share_of_its_oxygens_on_Si": 0.11, "share_of_its_oxygens_on_Hf": 0.89}, "Rb": {"effective_coordination_number": 5.6, "oxygen_bond_angstrom": 2.956, "share_of_its_oxygens_on_Si": 0.61, "share_of_its_oxygens_on_Hf": 0.39}}, "Si_O_Si_bridges": 47, "oxygens_on_one_Si": 3, "O_O_bonds": 0}, "structure_from_the_learned_potentials": {"cell_angstrom": [10.5, 10.5, 29.0], "elements": "O Si O O O O O O O O O O O Si Si Si O O Si Si O O O O Si Si O Si Si O Si O Si O O O O Si O Si Si O O O Si O O O O O Si O O O O O O O Si O Si O Si O O Si Si Si Si O O O Hf O O Hf Hf O O O O O O O O O O O O Hf O O O Hf O Hf O O O O O O Hf O Hf O O Hf Hf Hf O O Hf O O O Hf Hf O O O O Hf O Hf Hf O Hf O Hf O Hf O O Hf Hf O O O Hf O O O Hf Rb Rb O Rb O Rb Rb O O Ga O Rb O Ga", "tags": "01100111000100001100110111110001100100111000001010010110000111100011001111121122222111212221111211212221112211212222112211212122112221122211121211111111111111", "positions_angstrom": [[9.02, 7.674, 5.966], [7.992, 8.07, 12.318], [3.298, 7.398, 10.359], [6.569, 7.898, 8.576], [5.704, 0.952, 7.618], [5.917, 1.314, 11.742], [7.142, 6.585, 12.434], [2.567, 1.899, 9.333], [7.184, 9.766, 6.028], [5.627, 4.313, 5.4], [6.888, 3.154, 7.285], [1.276, 3.171, 11.198], [9.786, 10.264, 5.926], [10.114, 6.482, 6.304], [3.222, 9.884, 6.246], [6.782, 3.162, 5.656], [8.244, 8.789, 13.734], [3.047, 8.694, 12.437], [4.653, 4.762, 6.666], [9.652, 3.538, 5.94], [5.662, 6.071, 10.269], [0.848, 6.422, 10.447], [3.261, 10.345, 7.798], [5.901, 2.77, 9.643], [5.85, 5.793, 11.858], [2.271, 6.313, 9.691], [2.003, 9.822, 10.094], [3.167, 7.164, 13.107], [9.175, 4.836, 8.562], [6.327, 1.685, 5.166], [5.993, 0.391, 6.094], [6.935, 10.256, 9.773], [5.971, 10.275, 11.108], [0.166, 2.249, 5.799], [3.303, 5.57, 6.241], [1.753, 6.404, 12.84], [5.41, 5.811, 7.632], [2.508, 6.942, 6.658], [4.472, 9.921, 10.56], [5.47, 2.808, 11.224], [7.676, 8.873, 9.291], [2.224, 7.022, 8.251], [3.272, 8.268, 6.166], [9.987, 6.098, 7.896], [8.67, 9.215, 6.456], [1.891, 0.118, 5.625], [8.349, 8.279, 10.622], [4.352, 3.371, 7.502], [10.213, 4.863, 12.382], [10.084, 5.055, 5.494], [0.534, 0.724, 6.328], [9.712, 4.189, 9.924], [1.067, 7.062, 5.947], [9.401, 2.277, 11.812], [6.058, 4.136, 11.978], [8.748, 9.251, 8.078], [8.274, 3.358, 5.085], [9.363, 3.619, 7.524], [5.638, 2.512, 8.091], [3.866, 2.978, 11.293], [10.184, 3.557, 11.395], [4.475, 6.274, 12.632], [0.332, 6.327, 12.002], [4.597, 10.316, 5.526], [0.81, 0.624, 7.958], [6.348, 6.304, 8.831], [2.597, 3.219, 10.318], [3.224, 8.948, 10.833], [2.168, 0.381, 8.848], [7.698, 5.417, 8.826], [6.444, 9.108, 12.077], [2.736, 4.735, 9.648], [0.222, 7.772, 18.258], [8.925, 9.031, 18.23], [7.322, 8.963, 20.282], [2.028, 0.888, 23.483], [1.82, 10.33, 19.833], [0.21, 8.978, 20.252], [3.777, 7.287, 23.914], [3.777, 10.094, 23.855], [7.276, 10.096, 23.863], [7.278, 2.037, 23.913], [3.777, 4.844, 23.86], [2.826, 1.212, 18.883], [7.275, 3.737, 20.291], [0.28, 6.306, 19.809], [9.017, 4.891, 21.907], [3.774, 9.197, 20.068], [9.026, 7.612, 22.099], [9.026, 0.89, 23.485], [5.526, 10.139, 21.901], [5.821, 9.067, 18.253], [3.481, 8.989, 16.902], [5.703, 10.301, 19.801], [1.839, 10.146, 15.089], [2.027, 6.139, 23.487], [8.97, 3.799, 18.264], [2.184, 6.885, 18.283], [9.016, 10.14, 21.901], [0.781, 1.768, 16.804], [7.275, 4.846, 23.868], [5.526, 4.89, 21.906], [5.528, 0.889, 23.487], [5.514, 1.342, 18.583], [5.517, 5.112, 19.726], [3.87, 6.278, 19.995], [3.777, 2.035, 23.913], [0.278, 3.475, 22.387], [0.163, 2.633, 18.478], [2.046, 5.231, 19.716], [2.025, 4.886, 21.905], [8.843, 1.302, 18.183], [3.779, 8.724, 22.384], [2.028, 2.36, 22.095], [5.527, 7.612, 22.102], [2.025, 10.135, 21.9], [4.005, 7.815, 18.468], [9.086, 5.176, 19.76], [0.275, 10.094, 23.853], [0.278, 7.287, 23.913], [0.248, 1.117, 19.903], [8.95, 6.535, 18.072], [0.278, 8.724, 22.383], [3.677, 2.11, 16.597], [7.277, 3.48, 22.39], [9.063, 10.4, 19.73], [7.279, 7.288, 23.915], [3.778, 3.476, 22.387], [7.36, 0.991, 20.196], [7.262, 2.474, 18.758], [0.279, 2.035, 23.912], [9.026, 6.141, 23.49], [5.53, 2.362, 22.101], [7.296, 6.246, 20.069], [7.344, 7.675, 18.662], [5.528, 6.14, 23.491], [9.027, 2.364, 22.099], [0.276, 4.845, 23.858], [5.612, 6.578, 18.121], [2.372, 0.624, 16.761], [3.841, 3.685, 20.079], [2.027, 7.609, 22.097], [1.76, 3.973, 18.22], [7.277, 8.729, 22.387], [9.428, 10.323, 15.785], [8.891, 1.503, 9.27], [0.544, 7.659, 16.265], [0.214, 10.335, 12.577], [3.279, 7.363, 14.692], [9.012, 6.187, 14.973], [2.9, 4.668, 15.799], [9.74, 7.403, 12.4], [1.265, 9.655, 18.043], [4.071, 2.601, 18.385], [0.219, 3.807, 20.285], [5.532, 9.455, 14.79], [5.681, 3.801, 18.172], [2.118, 8.42, 15.708]]}, "structure_after_r2SCAN": {"cell_angstrom": [10.5, 10.5, 29.0], "elements": "O Si O O O O O O O O O O O Si Si Si O O Si Si O O O O Si Si O Si Si O Si O Si O O O O Si O Si Si O O O Si O O O O O Si O O O O O O O Si O Si O Si O O Si Si Si Si O O O Hf O O Hf Hf O O O O O O O O O O O O Hf O O O Hf O Hf O O O O O O Hf O Hf O O Hf Hf Hf O O Hf O O O Hf Hf O O O O Hf O Hf Hf O Hf O Hf O Hf O O Hf Hf O O O Hf O O O Hf Rb Rb O Rb O Rb Rb O O Ga O Rb O Ga", "tags": "01100111000100001100110111110001100100111000001010010110000111100011001111121122222111212221111211212221112211212222112211212122112221122211121211111111111111", "positions_angstrom": [[9.02, 7.674, 5.966], [8.031, 8.065, 12.304], [3.353, 7.419, 10.317], [6.569, 7.898, 8.576], [5.704, 0.952, 7.618], [5.933, 1.32, 11.732], [7.169, 6.587, 12.413], [2.581, 1.899, 9.319], [7.184, 9.766, 6.028], [5.627, 4.313, 5.4], [6.888, 3.154, 7.285], [1.284, 3.171, 11.174], [9.786, 10.264, 5.926], [10.114, 6.482, 6.304], [3.222, 9.884, 6.246], [6.782, 3.162, 5.656], [8.294, 8.839, 13.682], [3.045, 8.702, 12.405], [4.653, 4.762, 6.666], [9.652, 3.538, 5.94], [5.667, 6.064, 10.264], [0.905, 6.426, 10.473], [3.261, 10.345, 7.798], [5.9, 2.776, 9.639], [5.864, 5.806, 11.857], [2.312, 6.319, 9.695], [2.005, 9.82, 10.085], [3.205, 7.203, 13.128], [9.175, 4.836, 8.562], [6.327, 1.685, 5.166], [5.993, 0.391, 6.094], [6.943, 10.261, 9.766], [5.981, 10.278, 11.106], [0.166, 2.249, 5.799], [3.303, 5.57, 6.241], [1.789, 6.422, 12.876], [5.41, 5.811, 7.632], [2.508, 6.942, 6.658], [4.478, 9.947, 10.547], [5.476, 2.813, 11.226], [7.675, 8.873, 9.291], [2.224, 7.022, 8.251], [3.272, 8.268, 6.166], [9.987, 6.098, 7.896], [8.67, 9.215, 6.456], [1.891, 0.118, 5.625], [8.362, 8.272, 10.606], [4.352, 3.371, 7.502], [10.273, 4.86, 12.393], [10.084, 5.055, 5.494], [0.534, 0.724, 6.328], [9.724, 4.207, 9.924], [1.067, 7.062, 5.947], [9.397, 2.302, 11.806], [6.054, 4.146, 11.973], [8.748, 9.251, 8.078], [8.274, 3.358, 5.085], [9.363, 3.619, 7.524], [5.638, 2.512, 8.091], [3.869, 2.968, 11.289], [10.2, 3.569, 11.396], [4.487, 6.295, 12.614], [0.377, 6.332, 12.026], [4.597, 10.316, 5.526], [0.81, 0.624, 7.958], [6.348, 6.304, 8.831], [2.61, 3.22, 10.307], [3.241, 8.958, 10.814], [2.168, 0.381, 8.848], [7.698, 5.417, 8.826], [6.444, 9.098, 12.053], [2.766, 4.735, 9.633], [0.38, 8.004, 18.202], [9.098, 9.262, 18.143], [7.499, 9.209, 20.183], [2.21, 1.134, 23.379], [2.002, 10.574, 19.722], [0.401, 9.221, 20.139], [3.959, 7.532, 23.811], [3.959, 10.34, 23.752], [7.458, 10.341, 23.759], [7.461, 2.283, 23.81], [3.96, 5.09, 23.757], [2.945, 1.486, 18.749], [7.457, 3.977, 20.18], [0.448, 6.546, 19.74], [9.199, 5.137, 21.803], [3.955, 9.456, 19.954], [9.208, 7.858, 21.995], [9.208, 1.136, 23.382], [5.708, 10.385, 21.798], [6.007, 9.302, 18.146], [3.654, 9.199, 16.819], [5.883, 10.533, 19.701], [1.99, 10.315, 14.994], [2.21, 6.384, 23.384], [9.161, 4.029, 18.164], [2.348, 7.15, 18.23], [9.198, 10.385, 21.797], [0.941, 2.045, 16.646], [7.457, 5.092, 23.765], [5.708, 5.136, 21.802], [5.71, 1.135, 23.383], [5.665, 1.584, 18.513], [5.703, 5.344, 19.618], [4.061, 6.523, 19.903], [3.959, 2.28, 23.809], [0.46, 3.721, 22.283], [0.349, 2.862, 18.385], [2.224, 5.474, 19.61], [2.207, 5.132, 21.801], [9.03, 1.53, 18.078], [3.961, 8.97, 22.28], [2.21, 2.606, 21.992], [5.71, 7.857, 21.998], [2.207, 10.381, 21.796], [4.189, 8.039, 18.39], [9.264, 5.403, 19.668], [0.457, 10.34, 23.749], [0.46, 7.532, 23.809], [0.424, 1.35, 19.809], [9.127, 6.763, 17.991], [0.46, 8.969, 22.279], [3.841, 2.326, 16.472], [7.459, 3.726, 22.286], [9.241, 10.642, 19.633], [7.461, 7.534, 23.812], [3.96, 3.721, 22.283], [7.538, 1.233, 20.083], [7.442, 2.704, 18.659], [0.461, 2.281, 23.808], [9.208, 6.387, 23.386], [5.712, 2.608, 21.997], [7.476, 6.486, 19.985], [7.52, 7.906, 18.586], [5.71, 6.386, 23.387], [9.21, 2.609, 21.995], [0.458, 5.091, 23.754], [5.803, 6.805, 18.031], [2.507, 0.862, 16.647], [4.011, 3.934, 19.947], [2.209, 7.855, 21.994], [1.907, 4.244, 18.1], [7.459, 8.975, 22.283], [9.545, 10.552, 15.746], [8.893, 1.509, 9.304], [0.676, 7.864, 16.197], [0.293, 10.34, 12.632], [3.356, 7.455, 14.689], [9.1, 6.346, 15.1], [2.566, 4.582, 15.474], [9.76, 7.392, 12.374], [1.419, 9.919, 17.923], [4.252, 2.846, 18.251], [0.403, 4.041, 20.176], [5.688, 9.574, 14.836], [5.879, 4.03, 18.06], [2.264, 8.613, 15.695]]}, "run_times": ["melt and quench of 2 cells with the learned potential PET-MAD, 64 runs (158 atoms): 2,617 to 5,335 s each on 4 vCPUs (AMD EPYC, Intel Xeon).", "r²SCAN relaxation, 125 runs (158 atoms): 124 to 1,173 s each on 16 vCPUs (AMD EPYC, Intel Xeon).", "HSE06 single point, 4 runs (158 atoms): 615 to 832 s each on 16 vCPUs (Intel Xeon)."]}